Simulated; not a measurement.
{"material": "YRh₂ on 6H-SiC(0001)", "family": "contacts to silicon carbide", "design": {"semiconductor": "6H-SiC", "face": "(0001)", "contact": "YRh2"}, "name": "YRh₂ on 6H-SiC(0001)", "semiconductor": "6H-SiC", "semiconductor_face": "(0001)", "contact": "YRh2", "contact_structure": "relaxed from COD 1537870", "contact_space_group": "Fd-3m", "spin": "none, so any magnetic order is left out", "terminating_element": null, "segregated_element": null, "method": "Periodic cells of alternating semiconductor and contact, each with two interfaces and its own orientation of the contact, which takes the strain. The learned potential PET-MAD chose each cell's endings and arrangement. Our DFT code then relaxed all but the semiconductor's middle in r²SCAN (PAW, 480 eV). A barrier joins r²SCAN's Fermi level to the bulk's HSE06 band edges through the electrostatic potential in that middle, with spin–orbit coupling in the valence edge. It is the named face's, and the interface energy is the mean of that face's and the opposite one's. The interface energy is against the bulk semiconductor and the strained contact, whose strain energy is the learned potential's, at the chemical potentials given, which are in the middle of any range that is left free, and against the pure element for any added atoms. That with no reservoir has each cell at the potentials that favour it least, of those that the two crystals allow. A relaxation has settled once its forces are under 0.12 eV/Å and the next step promises under 0.03 eV, or once they are under 0.35 eV/Å and two steps have gained under 0.03 eV.", "check_against_measurements": {"summary": "This method failed its comparison with measurements on such contacts. Against 8 published barriers of cleanly laid or reacted contacts on bare 6H-SiC, it was 0.39 eV off (root mean square), and 0.18 eV too high on average. Seven more, on oxygen-covered 3C-SiC, were 0.71 eV too low. Over all 15, the difference between two contacts was 0.51 eV off, which is worse than the 0.41 eV of predicting none, and had the right sign in only 12 of 23 pairs that differ by 0.2 eV or more. Most compounds, and interface energies, are unchecked. The calculated gaps are 0.11 to 0.14 eV under the measured ones in Hara's thesis (Kyoto University). So these values are this method's, and aren't known to be a real contact's.", "properties": {}}, "notes": ["with one cell, the barrier is that of the arrangement found, and another search could give a different one", "on this polar face the barrier is rough, as the potential's slope in the semiconductor's middle is followed in a straight line to the face", "every interface is clean and at 0 K; the search lets the outer 3 to 4 Å of each crystal mix, which for a reactive metal can take up most or all of the contact, as that may be only 11 Å thick", "the search is short and can miss the lowest arrangement, and the barriers have no image lowering or band bending", "the k-mesh is shifted to leave out the zone's centre, so states at a band's very edge aren't sampled; a negative barrier means that the Fermi level lies in the band, and its size is rough", "VASP supplied the band edges' small steps from the k-mesh to the true extrema, and the spin–orbit shift", "the search could add or remove outer atoms, so the element that meets the contact needn't be the one that usually ends this face"], "electron_barrier_eV": 1.23, "hole_barrier_eV": 1.68, "hse06_band_gap_eV": 2.91, "interface_energy_J_per_m2": 0.67, "interface_energy_with_no_reservoir_J_per_m2": 1.02, "values_are": "means over the cells", "cells_without_a_result": 0, "barrier_standard_error_eV": 0.27, "barrier_standard_error_is": "from the 0.27 eV by which such a contact's cells usually scatter", "chemical_potentials_against_the_elements_eV": {"Si": -0.36, "C": -0.36, "Y": -1.18, "Rh": -0.59}, "cells": [{"contact_face": "(111)", "contact_strains_percent": [0.5, 0.5], "area_angstrom2": 24.6, "formula": "C24Rh14Si27Y7", "electron_barrier_eV": 1.23, "hole_barrier_eV": 1.68, "interface_energy_J_per_m2": 0.67, "rough_electron_barrier_at_the_opposite_face_eV": 1.52, "k_mesh": [6, 6, 1], "largest_force_eV_per_angstrom": 0.098, "relaxation_settled": true, "thickest_mixed_layer_angstrom": 0.2, "contact_atoms": 21, "contact_atoms_over_3.6_angstrom_from_the_semiconductors": 12, "structure_from_the_learned_potential": {"lattice_angstrom": [[0.0, 5.329, 0.0], [-4.615, -2.664, 0.0], [1.221, -1.832, 37.082]], "species": ["Y", "Rh", "Rh", "Rh", "Y", "Si", "Si", "C", "C", "C", "Si", "Si", "Si", "C", "C", "C", "Si", "Si", "Si", "C", "C", "C", "Si", "Si", "Si", "C", "C", "C", "Si", "Si", "Si", "C", "C", "C", "Si", "Si", "Si", "C", "C", "C", "Si", "Si", "Si", "C", "C", "C", "Si", "Si", "Si", "C", "C", "C", "Si", "Si", "Si", "Rh", "Rh", "Si", "Y", "Rh", "Y", "Rh", "Rh", "Rh", "Y", "Rh", "Y", "Rh", "Rh", "Rh", "Y", "Rh"], "cartesian_positions_angstrom": [[-3.082, 1.779, -13.319], [-3.093, -0.895, -11.518], [-0.763, 3.092, -11.51], [-0.767, 0.452, -11.513], [-3.08, 1.772, -10.186], [-1.542, 4.438, -9.768], [-4.614, -0.894, -9.765], [-4.616, -0.889, -7.89], [-1.54, -0.89, -7.886], [-3.078, 1.775, -7.811], [-1.564, 2.651, -7.238], [-4.594, 2.648, -7.239], [-3.076, 0.026, -7.239], [-3.078, -0.012, -5.345], [-0.01, 0.005, -5.344], [-1.53, 2.669, -5.344], [-0.001, 1.776, -4.714], [-1.539, 4.441, -4.715], [-3.077, 1.776, -4.729], [0.0, 1.776, -2.831], [-1.538, 4.441, -2.831], [-3.077, 1.776, -2.831], [-1.538, 0.888, -2.204], [-3.077, -1.776, -2.204], [0.0, 3.553, -2.204], [-1.538, 0.888, -0.317], [-3.077, -1.776, -0.317], [0.0, 3.553, -0.317], [-3.077, 0.0, 0.314], [0.0, 0.0, 0.314], [-1.538, 2.664, 0.314], [-3.077, 0.0, 2.206], [0.0, 0.0, 2.206], [-1.538, 2.664, 2.206], [-1.538, 0.888, 2.831], [-3.077, -1.776, 2.831], [0.0, 3.553, 2.831], [-1.536, 0.89, 4.72], [-3.078, -1.775, 4.719], [-0.001, 3.554, 4.719], [0.002, 1.779, 5.353], [-1.541, 4.442, 5.347], [-3.077, 1.776, 5.347], [-1.542, 4.44, 7.234], [-3.078, 1.776, 7.234], [-4.61, -0.884, 7.245], [-0.005, 5.324, 7.86], [-1.544, 2.664, 7.862], [-3.067, 0.007, 7.884], [-0.018, 5.316, 9.747], [-1.542, 2.645, 9.755], [-3.055, 0.009, 9.8], [-4.611, -0.894, 10.36], [-3.106, 1.798, 10.451], [-1.528, 4.397, 10.454], [-1.972, 3.044, 12.434], [-4.234, 1.567, 12.622], [-4.15, -1.322, 12.66], [-1.91, 0.106, 14.0], [-0.288, 2.543, 14.594], [-3.386, 2.672, 15.279], [-1.079, 3.965, 16.768], [-3.389, -0.027, 16.784], [-1.091, 1.3, 16.814], [-3.399, 2.624, 18.482], [-1.866, -0.059, 18.963], [-0.322, 2.62, 19.484], [-2.632, 1.283, 21.132], [-0.32, -0.049, 21.14], [-2.63, -1.385, 21.148], [-0.322, 2.615, 22.723], [-3.401, 2.607, 23.329]]}, "structure_relaxed_in_r2scan": {"lattice_angstrom": [[0.0, 5.329, 0.0], [-4.615, -2.664, 0.0], [1.226, -1.839, 37.04]], "species": ["Y", "Rh", "Rh", "Rh", "Y", "Si", "Si", "C", "C", "C", "Si", "Si", "Si", "C", "C", "C", "Si", "Si", "Si", "C", "C", "C", "Si", "Si", "Si", "C", "C", "C", "Si", "Si", "Si", "C", "C", "C", "Si", "Si", "Si", "C", "C", "C", "Si", "Si", "Si", "C", "C", "C", "Si", "Si", "Si", "C", "C", "C", "Si", "Si", "Si", "Rh", "Rh", "Si", "Y", "Rh", "Y", "Rh", "Rh", "Rh", "Y", "Rh", "Y", "Rh", "Rh", "Rh", "Y", "Rh"], "cartesian_positions_angstrom": [[-3.074, 1.774, -13.306], [-3.098, -0.9, -11.5], [-0.754, 3.092, -11.501], [-0.767, 0.458, -11.53], [-3.078, 1.772, -10.177], [-1.535, 4.445, -9.773], [-4.624, -0.904, -9.751], [-4.616, -0.889, -7.88], [-1.539, -0.888, -7.888], [-3.078, 1.776, -7.818], [-1.562, 2.654, -7.242], [-4.596, 2.649, -7.241], [-3.075, 0.024, -7.242], [-3.077, -0.01, -5.344], [-0.009, 0.004, -5.343], [-1.531, 2.669, -5.344], [-0.0, 1.776, -4.718], [-1.539, 4.44, -4.717], [-3.077, 1.776, -4.728], [0.0, 1.776, -2.831], [-1.538, 4.441, -2.831], [-3.077, 1.776, -2.831], [-1.538, 0.888, -2.204], [-3.077, -1.776, -2.204], [0.0, 3.553, -2.204], [-1.538, 0.888, -0.317], [-3.077, -1.776, -0.317], [0.0, 3.553, -0.317], [-3.077, 0.0, 0.314], [0.0, 0.0, 0.314], [-1.538, 2.664, 0.314], [-3.077, 0.0, 2.206], [0.0, 0.0, 2.206], [-1.538, 2.664, 2.206], [-1.538, 0.888, 2.831], [-3.077, -1.776, 2.831], [0.0, 3.553, 2.831], [-1.539, 0.884, 4.724], [-3.08, -1.781, 4.721], [-0.003, 3.549, 4.722], [-0.001, 1.773, 5.352], [-1.544, 4.435, 5.348], [-3.079, 1.771, 5.347], [-1.548, 4.428, 7.238], [-3.083, 1.766, 7.236], [-4.617, -0.896, 7.25], [-0.01, 5.309, 7.865], [-1.55, 2.652, 7.868], [-3.073, -0.002, 7.885], [-0.016, 5.303, 9.751], [-1.543, 2.634, 9.773], [-3.061, -0.003, 9.797], [-4.61, -0.915, 10.368], [-3.101, 1.781, 10.451], [-1.533, 4.404, 10.454], [-1.945, 3.095, 12.447], [-4.177, 1.598, 12.638], [-4.145, -1.267, 12.647], [-1.906, 0.127, 14.012], [-0.27, 2.558, 14.602], [-3.375, 2.705, 15.209], [-1.078, 4.011, 16.718], [-3.397, -0.004, 16.813], [-1.097, 1.334, 16.813], [-3.408, 2.645, 18.416], [-1.868, -0.036, 18.943], [-0.327, 2.638, 19.478], [-2.628, 1.281, 21.089], [-0.305, -0.05, 21.093], [-2.623, -1.392, 21.096], [-0.31, 2.604, 22.738], [-3.382, 2.604, 23.251]]}}], "notes_on_the_results": {"notes": ["the search could add or remove atoms at the chemical potentials given, as if from a reservoir, and the interface energy includes what that gained; had the two crystals been their only source, with pure elements left over, the same cells would give 1.02 J/m², or less if those elements reacted in turn"]}, "run_times": ["structure search with the learned potential PET-MAD (72 atoms): 287 s on 16 vCPUs (Intel Xeon).", "r²SCAN relaxation in our DFT code (72 atoms): 60 s on 16 vCPUs (AMD EPYC).", "r²SCAN single point in our DFT code (72 atoms): 170 s on 16 vCPUs (AMD EPYC)."]}